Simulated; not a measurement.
{"formula": "LaFe2GeN", "space_group": "Cmcm", "property": "electric field gradients and quadrupole couplings", "method": {"name": "r²SCAN", "program": "dft", "known_error": "These runs use the DFT code's usual PAW data, as the ground state did."}, "notes": ["The gradients are for atoms at rest. Vzz is the tensor's principal value of largest size. A coupling is the size of eQVzz/h, for the isotope's tabulated quadrupole moment Q (Stone, IAEA, INDC(NDS)-0833, 2021).", "The gradients are those of the magnetic state, whose order, uneven filling of the orbitals or slight distortion can give a site a gradient or an asymmetry that the structure's symmetry forbids. Where it makes a site's atoms differ, the largest is given. An NQR line leaves out the hyperfine field of that order, which would split it.", "The remaining notes are on the crystal's structure and ground state.", "r²SCAN can give a metal moments that are too large, or that the real one lacks, and can choose the wrong order."], "caution": "Some of these results are doubtful; see the notes after them.", "values": {"sites": {"La": {"Vzz_1e21_V_per_m2": -4.31, "asymmetry": 0.99, "isotope": "139La", "quadrupole_coupling_size_MHz": 21.5, "highest_NQR_line_MHz": 4.12}, "Fe": {"Vzz_1e21_V_per_m2": -1.96, "asymmetry": 0.06}, "Ge": {"Vzz_1e21_V_per_m2": -1.04, "asymmetry": 1.0, "isotope": "73Ge", "quadrupole_coupling_size_MHz": 4.94, "highest_NQR_line_MHz": 0.752}, "N": {"Vzz_1e21_V_per_m2": -0.29, "asymmetry": 0.02, "Vzz_axis": "at 15° to its shortest bond (to Fe)", "isotope": "14N", "quadrupole_coupling_size_MHz": 0.146, "highest_NQR_line_MHz": 0.11}}}, "structure": {"cell": {"a": 3.774, "b": 11.144, "c": 7.387}, "sites": [["La", "4c", 0, 0.4567, 0.25], ["Fe", "8f", 0, 0.166, 0.0516], ["Ge", "4c", 0, 0.7306, 0.25], ["N", "4a", 0, 0, 0]], "relaxed_in": "r²SCAN", "starting_structure": "a calculated one from the Alexandria database"}, "ground_state": {"method": "r²SCAN", "program": "dft", "energy_above_hull_meV_per_atom": 0, "magnetic_order": "antiferromagnetic"}, "notes_on_the_results": {"notes": ["Among the atoms of N, Vzz lies along 2 different directions.", "By Löwdin's projections in the DFT code, N's p orbital along the axis of Vzz holds 1.44 electrons, and the two across it 1.41 each on average. These counts move charge from anions to cations, so they compare only between sites with like neighbours, and to about 0.03 electron. In our tests an imbalance of under 0.2 electron followed the gradient poorly.", "At La, Fe and Ge, a coarser mesh of k-points may change the gradient by up to a quarter, or by 0.04 × 10²¹ V/m² where it is small.", "Where the asymmetry is near 1, Vzz's sign and axis say little.", "The remaining notes are on the crystal's structure and ground state.", "The ground state's bands, in r²SCAN, touch or overlap only slightly, and that functional can close a real gap."]}, "run_times": {"this_property": ["r²SCAN single point with electric field gradients (20 atoms, 576 k-points, spin-polarised): 5.9 min on 16 vCPUs (Intel Xeon).", "r²SCAN single point with electric field gradients on a coarser k-mesh as a check (20 atoms, 300 k-points, spin-polarised): 81 s on 16 vCPUs (Intel Xeon).", "r²SCAN single point (20 atoms, 120 k-points, spin-polarised): 40 s on 16 vCPUs (AMD EPYC).", "Together these used 2.1 vCPU-hours."]}}